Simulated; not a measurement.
{"formula": "Ti2SnO6", "space_group": "P-31m", "property": "point defect", "of": {"defect": "Nb on Ti's site"}, "method": {"name": "r²SCAN supercell at one k-point, searched from several starting structures in PBEsol, relaxed in VASP, given its energies by single points in our DFT code, corrected for its size, and set against HSE06's band edges", "program": "VASP 6.6.1 for the supercells' structures, with our DFT code for their energies, our DFT code for the band edges and the permittivity, and pydefect 0.10.1 for the correction", "known_error": "Twenty donors' levels were 0.15 eV from measured ones on average, but the seven deeper than 0.1 eV were 0.4 off and the worst 1.4; formation energies were 0.5 eV off for Schottky and Frenkel pairs, nearly all in halides, and a like calculation of neutral oxygen vacancies was 0.8 eV off. All those tests but the oxygen vacancies' had VASP's energies for the supercells, and not our DFT code's. The cells weren't relaxed again in our DFT code, which would usually change the energies only slightly."}, "notes": ["Charges from +1 to −1 were calculated, in a supercell of 72 atoms whose images lie 10.0 Å apart. There, at one mean-value k-point, away from Γ, VASP relaxed nine defect structures with PBEsol, and then, with r²SCAN, the best at each charge that the defect held. A relaxation stops, often at its first step in the second functional, once it is predicted to gain under 4 meV more in the first or 8 meV in the second, and that gain is counted. One that runs out of steps may have up to 50 meV left. The size correction (after Kumagai and Oba) uses a static permittivity of 18 to 58 by axis.", "Only the nearest neighbours are listed, so longer bonds may be left out. In such a compound of Ti, HSE06's gap may be too wide as well as too narrow, and the levels' depths err with it. The edges' error also passes into the formation energies of charged states, and of those with a shallow or localised carrier.", "The remaining notes are on the crystal's structure and ground state.", "The gap in r²SCAN is typically 20 to 30% too narrow, by our tests."], "caution": "Some of these results are doubtful; see the notes after them.", "values": {"host_band_gap_eV": 3.47, "stable_charges": [1, 0], "further_charges_may_be_stable": true, "transition_levels": [{"charges": "+1/0", "above_valence_band_eV": 3.47, "below_conduction_band_eV": 0.01, "kind": "shallow donor"}], "formation_energy_with_fermi_level_at_valence_band_top_eV": {"+1": -2.8, "0": 0.67}, "formation_energy_with_fermi_level_in_mid_gap_eV": -1.06, "growth_for_these_energies": {"favours_the_defect": "most", "chemical_potentials_from_elements_at_0_K_eV": {"Nb": -3.23, "Ti": -4.37}, "in_equilibrium_with": ["the phases into which the crystal would decompose, in its place", "solid SnO₂ from the Materials Project", "solid TiO₂ from the Materials Project", "solid SnNb₂O₆ from the Materials Project"]}}, "structure": {"cell": {"a": 5.012, "c": 4.449}, "sites": [["Ti", "2c", "1/3", "2/3", 0], ["Sn", "1b", 0, 0, 0.5], ["O", "6k", 0.3435, 0, 0.2356]], "relaxed_in": "r²SCAN", "starting_structure": "a calculated one from the Alexandria database"}, "ground_state": {"method": "r²SCAN", "program": "our DFT code", "energy_above_hull_meV_per_atom": 45, "magnetic_order": "none"}, "notes_on_the_results": {"notes": ["Aligned by the mean electrostatic potential, HSE06's valence-band top lies 0.69 eV below r²SCAN's, and its conduction-band bottom 0.39 eV above r²SCAN's, whose gap is 2.39 eV with the supercell's settings. These values leave out spin–orbit coupling, which hardly changes the ground state's gap. Unless it is said below, a deep level stays put while those edges move, so its depth changes by that edge's shift.", "The formation energies and levels are from single points in our DFT code with r²SCAN, at the same k-point, on the structures that VASP relaxed: the perfect cell's and the defect's at charges of +1 and 0. The elements' energies are our DFT code's too, as the chemical potentials are. The structures, the spins, the orbitals that decide which states count and the band masses are VASP's. So are r²SCAN's own gap and band edges above.", "The level (+1/0) is shallow: no deeper state of its electron was found by a search that began in PBEsol, and a hydrogen-like model with a calculated band mass of 0.87 free-electron masses binds it by under 0.01 eV.", "At a charge of +1, it has 6 O at 1.99 Å, where Ti had 6 O at 1.95 Å.", "These energies put the crystal 45 meV per atom above its competing phases of other formulas, so it is taken as level with them, which narrows the chemical potentials' range or fixes them.", "Where Nb has a partly filled d or f shell, its levels are less sure, since r²SCAN misplaces such a shell. At a charge of −1 the extra electrons spread widely from each of the search's usual starting structures that settled in PBEsol, whose conduction band lies too low. So three distorted starting structures were relaxed again at a k-point where that band lies 0.12 eV higher. None gave a settled structure with those electrons localised in the gap. A DX centre isn't ruled out.", "O₂ is taken as no richer than at 1000 K and 1 bar, and all else is at 0 K. With the Fermi level less than 2.80 eV above the valence-band top its energy is below zero, so it would form until it had pushed the Fermi level back."]}, "run_times": {"this_property": ["Our DFT code, r²SCAN single point, 4 runs: from 5 s (9 atoms, 5×5×5 k-mesh) to 71 s (72 atoms, 1 k-point, spin-polarised) on 4 vCPUs (Intel Xeon), summing to 1.7 min.", "Our DFT code, HSE06 single point with band energies (9 atoms, 5×5×5 k-mesh, bands at 5 k-points): 22 s on 16 vCPUs (AMD EPYC).", "Our DFT code, r²SCAN single point with band energies (9 atoms, 252 k-points, bands at 4 k-points): 5 s on 4 vCPUs (Intel Xeon 6975P-C).", "Our DFT code, r²SCAN DFPT Γ-point phonons, permittivity and Born charges with their ground state (9 atoms, 150 k-points, further k-points of its own for the field's response): 42 s on 4 vCPUs (Intel Xeon 6975P-C).", "pydefect, finite-size charge corrections, 10 runs: 2 to 3 s each on 4 vCPUs, summing to 23 s.", "Its runs, timed or not, include those on the perfect crystal, and any on an element, but not those behind its hull of competing phases."]}}